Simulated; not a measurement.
{"formula": "Ag2NiVS4", "space_group": "P-42m", "property": "a calculation that gave no result", "of": {"calculation": "spin-polarised G₀W₀", "settings": {"start": "r²SCAN"}}, "method": {"name": "spin-polarised G₀W₀, for the crystal as relaxed in r²SCAN", "program": "VASP 6.6.1"}, "notes": ["The remaining notes are on the crystal's structure and ground state.", "r²SCAN's large moments can open a gap in a chalcogenide or pnictide of Fe, Co or Ni that is really a metal, as FeSe is, though a real gap may also be over twice as wide.", "r²SCAN can choose the wrong magnetic order, or give one to a crystal that really has none."], "caution": "The crystal's structure or ground state is in some doubt; see the notes after the results.", "structure": {"cell": {"a": 5.912, "c": 5.423}, "sites": [["Ag", "2e", 0.5, 0, 0], ["Ni", "1b", 0.5, 0.5, 0.5], ["V", "1d", 0.5, 0.5, 0], ["S", "4n", 0.2902, 0.2902, 0.2521]], "relaxed_in": "r²SCAN", "starting_structure": "a calculated one from the Open Quantum Materials Database"}, "ground_state": {"method": "r²SCAN", "program": "our DFT code", "energy_above_hull_meV_per_atom": 26, "magnetic_order": "antiferromagnetic"}, "notes_on_the_results": {"notes": ["In so large a cell the basis's effect is found with parallel spins, and with those r²SCAN+U left no gap.", "The remaining notes are on the crystal's structure and ground state.", "In its magnetic order, a distortion shifts atoms by up to 0.05 Å, which is averaged out in the structure that is given."]}, "run_times": {"this_calculation": ["VASP, ground state for G₀W₀, unfinished, 2 runs (8 atoms, 2 k-points): 30 to 77 s each on 16 vCPUs (Intel Xeon)."]}}